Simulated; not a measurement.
{"formula": "MgNiPdIn", "space_group": "F-43m", "property": "Bader charges", "method": {"name": "r²SCAN, with Bader's analysis of the density", "program": "our DFT code", "known_error": "In our tests on over 100 crystals, our DFT code's and VASP's mean charges of an element differed by 0.01 e in the median, and by about 0.3 e at most, in perchlorates, where our DFT code's match a calculation with all the electrons."}, "notes": ["A Bader charge is not an oxidation state: in a salt it's usually smaller, and in an alloy it also counts how the atoms share the space.", "Our own script averages the atoms' charges, and gives any maximum of the density on a bond between two like atoms of a non-metal or metalloid to those atoms.", "Electrons between the atoms, as in an electride, count as an atom's unless the density has a maximum there."], "structure": {"cell": {"a": 6.289}, "sites": [["Mg", "4a", 0, 0, 0], ["Ni", "4c", 0.25, 0.25, 0.25], ["Pd", "4d", 0.75, 0.75, 0.75], ["In", "4b", 0.5, 0.5, 0.5]], "relaxed_in": "r²SCAN", "starting_structure": "a calculated one from the Open Quantum Materials Database"}, "values": {"mean_charges_e": {"Mg": 1.6, "Ni": -0.65, "Pd": -1.18, "In": 0.24}, "mean_basin_volumes_Å3": {"Mg": 5.5, "Ni": 17.0, "Pd": 21.8, "In": 17.9}}, "ground_state": {"method": "r²SCAN", "program": "our DFT code", "energy_above_hull_meV_per_atom": 53, "magnetic_order": "none"}, "run_times": {"this_property": ["Our DFT code, r²SCAN single point with Bader charges (4 atoms, 15×15×15 k-mesh): 18 s on 4 vCPUs (AMD EPYC)."]}}